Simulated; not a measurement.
{"formula": "KSrPO4", "space_group": "Pnma", "property": "infrared spectrum", "method": {"name": "r²SCAN, from the harmonic vibrations at Γ and the Born charges", "program": "dft", "known_error": "In our tests of r²SCAN on 200 measured infrared and Raman lines of 41 crystals, half of the frequencies were within 1.6% and nine in ten within 7%, soft ones worst, but no intensity was compared with a measurement."}, "notes": ["By symmetry, the optical modes are 13Ag + 8B1g + 13B2g + 8B3g, seen in Raman spectra alone; 12B1u + 7B2u + 12B3u, seen in infrared spectra alone; and 8Au, seen in neither.", "Only a few kinds of bond are examined in naming a mode's motion, so it may also stretch others.", "The lines are at their harmonic, transverse frequencies, and a negative one is imaginary. Stability away from Γ wasn't calculated. Intensities are areas, averaged over directions and for a mole of the formula as it's written. A relative one has the largest as 100, and is null where symmetry forbids the line. Brackets give the direction of the field that is absorbed. Only the main shares of the kinetic energy are given.", "The remaining notes are on the crystal's structure and ground state.", "The gap in r²SCAN is typically 20 to 30% too narrow, by our tests."], "caution": "Some of these results are doubtful; see the notes after them.", "values": {"infrared_active_lines": 31, "strongest_line_cm-1": null, "as_calculated_for_the_unstable_structure": {"strongest_line_cm-1": 1013, "its_intensity_km_per_mol": 906, "total_intensity_km_per_mol": 3722, "highest_polar_longitudinal_frequency_cm-1": 1101, "lines": [{"frequency_cm-1": -45, "symmetry": "Au", "relative_intensity": null, "raman_active": false, "kinetic_energy": "O 63%, Sr 26%"}, {"frequency_cm-1": 72, "symmetry": "B3g", "relative_intensity": null, "raman_active": true, "kinetic_energy": "Sr 77%, O 20%"}, {"frequency_cm-1": 76, "symmetry": "Ag", "relative_intensity": null, "raman_active": true, "kinetic_energy": "Sr 43%, O 35%"}, {"frequency_cm-1": 77, "symmetry": "B2u (∥ b)", "relative_intensity": 12, "raman_active": false, "kinetic_energy": "O 71%, Sr 24%"}, {"frequency_cm-1": 79, "symmetry": "B1g", "relative_intensity": null, "raman_active": true, "kinetic_energy": "Sr 82%"}, {"frequency_cm-1": 99, "symmetry": "B1u (∥ c)", "relative_intensity": 0, "raman_active": false, "kinetic_energy": "K 45%, O 31%, P 16%"}, {"frequency_cm-1": 112, "symmetry": "Au", "relative_intensity": null, "raman_active": false, "kinetic_energy": "Sr 58%, O 21%"}, {"frequency_cm-1": 114, "symmetry": "Ag", "relative_intensity": null, "raman_active": true, "kinetic_energy": "Sr 78%"}, {"frequency_cm-1": 119, "symmetry": "B3u (∥ a)", "relative_intensity": 0, "raman_active": false, "kinetic_energy": "Sr 82%"}, {"frequency_cm-1": 124, "symmetry": "B3g", "relative_intensity": null, "raman_active": true, "kinetic_energy": "K 44%, O 37%"}, {"frequency_cm-1": 129, "symmetry": "B2g", "relative_intensity": null, "raman_active": true, "kinetic_energy": "K 66%, Sr 30%"}, {"frequency_cm-1": 130, "symmetry": "B1g", "relative_intensity": null, "raman_active": true, "kinetic_energy": "K 51%, O 33%"}, {"frequency_cm-1": 133, "symmetry": "Ag", "relative_intensity": null, "raman_active": true, "kinetic_energy": "K 66%, O 19%"}, {"frequency_cm-1": 139, "symmetry": "Ag", "relative_intensity": null, "raman_active": true, "kinetic_energy": "K 60%, Sr 35%"}, {"frequency_cm-1": 140, "symmetry": "B3u (∥ a)", "relative_intensity": 0, "raman_active": false, "kinetic_energy": "K 66%, Sr 31%"}, {"frequency_cm-1": 141, "symmetry": "Au", "relative_intensity": null, "raman_active": false, "kinetic_energy": "K 51%, O 35%"}, {"frequency_cm-1": 145, "symmetry": "B2g", "relative_intensity": null, "raman_active": true, "kinetic_energy": "K 80%"}, {"frequency_cm-1": 148, "symmetry": "B1u (∥ c)", "relative_intensity": 0, "raman_active": false, "kinetic_energy": "K 68%"}, {"frequency_cm-1": 153, "symmetry": "B3u (∥ a)", "relative_intensity": 0, "raman_active": false, "kinetic_energy": "K 66%, Sr 18%"}, {"frequency_cm-1": 156, "symmetry": "B2u (∥ b)", "relative_intensity": 0, "raman_active": false, "kinetic_energy": "K 52%, O 30%, Sr 17%"}, {"frequency_cm-1": 160, "symmetry": "B2g", "relative_intensity": null, "raman_active": true, "kinetic_energy": "Sr 87%"}, {"frequency_cm-1": 161, "symmetry": "B3g", "relative_intensity": null, "raman_active": true, "kinetic_energy": "O 94%", "motion": "turns PO₄ groups"}, {"frequency_cm-1": 163, "symmetry": "B1g", "relative_intensity": null, "raman_active": true, "kinetic_energy": "O 82%", "motion": "turns PO₄ groups"}, {"frequency_cm-1": 168, "symmetry": "B2g", "relative_intensity": null, "raman_active": true, "kinetic_energy": "O 62%, P 16%"}, {"frequency_cm-1": 171, "symmetry": "B1u (∥ c)", "relative_intensity": 11, "raman_active": false, "kinetic_energy": "O 68%, Sr 26%"}, {"frequency_cm-1": 175, "symmetry": "Au", "relative_intensity": null, "raman_active": false, "kinetic_energy": "O 68%, K 23%"}, {"frequency_cm-1": 178, "symmetry": "Ag", "relative_intensity": null, "raman_active": true, "kinetic_energy": "O 46%, K 28%, Sr 17%"}, {"frequency_cm-1": 178, "symmetry": "B1u (∥ c)", "relative_intensity": 14, "raman_active": false, "kinetic_energy": "O 42%, K 39%"}, {"frequency_cm-1": 178, "symmetry": "B2u (∥ b)", "relative_intensity": 0, "raman_active": false, "kinetic_energy": "O 82%", "motion": "turns PO₄ groups"}, {"frequency_cm-1": 182, "symmetry": "B2g", "relative_intensity": null, "raman_active": true, "kinetic_energy": "O 69%, K 16%", "motion": "turns PO₄ groups"}, {"frequency_cm-1": 182, "symmetry": "B3g", "relative_intensity": null, "raman_active": true, "kinetic_energy": "O 79%", "motion": "turns PO₄ groups"}, {"frequency_cm-1": 190, "symmetry": "B3u (∥ a)", "relative_intensity": 25, "raman_active": false, "kinetic_energy": "O 48%, K 20%, Sr 18%"}, {"frequency_cm-1": 192, "symmetry": "B2u (∥ b)", "relative_intensity": 20, "raman_active": false, "kinetic_energy": "O 61%, K 20%"}, {"frequency_cm-1": 192, "symmetry": "Ag", "relative_intensity": null, "raman_active": true, "kinetic_energy": "O 76%"}, {"frequency_cm-1": 192, "symmetry": "B3g", "relative_intensity": null, "raman_active": true, "kinetic_energy": "K 45%, O 40%"}, {"frequency_cm-1": 195, "symmetry": "B1u (∥ c)", "relative_intensity": 2, "raman_active": false, "kinetic_energy": "Sr 63%, K 25%"}, {"frequency_cm-1": 200, "symmetry": "B3u (∥ a)", "relative_intensity": 2, "raman_active": false, "kinetic_energy": "O 75%, K 16%", "motion": "turns PO₄ groups"}, {"frequency_cm-1": 201, "symmetry": "Ag", "relative_intensity": null, "raman_active": true, "kinetic_energy": "O 46%, Sr 19%, P 18%", "motion": "shifts PO₄ groups"}, {"frequency_cm-1": 202, "symmetry": "B1g", "relative_intensity": null, "raman_active": true, "kinetic_energy": "O 59%, K 25%"}, {"frequency_cm-1": 207, "symmetry": "B1u (∥ c)", "relative_intensity": 7, "raman_active": false, "kinetic_energy": "O 45%, Sr 39%"}, {"frequency_cm-1": 207, "symmetry": "B2g", "relative_intensity": null, "raman_active": true, "kinetic_energy": "Sr 38%, O 31%, P 16%"}, {"frequency_cm-1": 211, "symmetry": "B1g", "relative_intensity": null, "raman_active": true, "kinetic_energy": "O 83%", "motion": "turns PO₄ groups"}, {"frequency_cm-1": 216, "symmetry": "Au", "relative_intensity": null, "raman_active": false, "kinetic_energy": "O 85%", "motion": "turns PO₄ groups"}, {"frequency_cm-1": 224, "symmetry": "B2g", "relative_intensity": null, "raman_active": true, "kinetic_energy": "O 58%, P 22%", "motion": "shifts PO₄ groups"}, {"frequency_cm-1": 230, "symmetry": "B3u (∥ a)", "relative_intensity": 2, "raman_active": false, "kinetic_energy": "O 60%, P 31%", "motion": "shifts PO₄ groups"}, {"frequency_cm-1": 400, "symmetry": "Au", "relative_intensity": null, "raman_active": false, "kinetic_energy": "O 100%", "motion": "bends PO₄ groups"}, {"frequency_cm-1": 404, "symmetry": "B2u (∥ b)", "relative_intensity": 0, "raman_active": false, "kinetic_energy": "O 100%", "motion": "bends PO₄ groups"}, {"frequency_cm-1": 411, "symmetry": "Ag", "relative_intensity": null, "raman_active": true, "kinetic_energy": "O 100%", "motion": "bends PO₄ groups"}, {"frequency_cm-1": 413, "symmetry": "B1g", "relative_intensity": null, "raman_active": true, "kinetic_energy": "O 100%", "motion": "bends PO₄ groups"}, {"frequency_cm-1": 418, "symmetry": "B3u (∥ a)", "relative_intensity": 0, "raman_active": false, "kinetic_energy": "O 100%", "motion": "bends PO₄ groups"}, {"frequency_cm-1": 419, "symmetry": "B3g", "relative_intensity": null, "raman_active": true, "kinetic_energy": "O 100%", "motion": "bends PO₄ groups"}, {"frequency_cm-1": 428, "symmetry": "B2g", "relative_intensity": null, "raman_active": true, "kinetic_energy": "O 99%", "motion": "bends PO₄ groups"}, {"frequency_cm-1": 437, "symmetry": "B1u (∥ c)", "relative_intensity": 0, "raman_active": false, "kinetic_energy": "O 99%", "motion": "bends PO₄ groups"}, {"frequency_cm-1": 555, "symmetry": "Au", "relative_intensity": null, "raman_active": false, "kinetic_energy": "O 73%, P 27%", "motion": "bends PO₄ groups"}, {"frequency_cm-1": 557, "symmetry": "B2u (∥ b)", "relative_intensity": 11, "raman_active": false, "kinetic_energy": "O 72%, P 27%", "motion": "bends PO₄ groups"}, {"frequency_cm-1": 557, "symmetry": "B1u (∥ c)", "relative_intensity": 10, "raman_active": false, "kinetic_energy": "O 73%, P 27%", "motion": "bends PO₄ groups"}, {"frequency_cm-1": 559, "symmetry": "B3u (∥ a)", "relative_intensity": 15, "raman_active": false, "kinetic_energy": "O 75%, P 25%", "motion": "bends PO₄ groups"}, {"frequency_cm-1": 560, "symmetry": "Ag", "relative_intensity": null, "raman_active": true, "kinetic_energy": "O 76%, P 24%", "motion": "bends PO₄ groups"}, {"frequency_cm-1": 564, "symmetry": "B3g", "relative_intensity": null, "raman_active": true, "kinetic_energy": "O 75%, P 25%", "motion": "bends PO₄ groups"}, {"frequency_cm-1": 566, "symmetry": "B2g", "relative_intensity": null, "raman_active": true, "kinetic_energy": "O 77%, P 23%", "motion": "bends PO₄ groups"}, {"frequency_cm-1": 566, "symmetry": "B1g", "relative_intensity": null, "raman_active": true, "kinetic_energy": "O 75%, P 24%", "motion": "bends PO₄ groups"}, {"frequency_cm-1": 569, "symmetry": "B1u (∥ c)", "relative_intensity": 2, "raman_active": false, "kinetic_energy": "O 77%, P 23%", "motion": "bends PO₄ groups"}, {"frequency_cm-1": 573, "symmetry": "B3u (∥ a)", "relative_intensity": 2, "raman_active": false, "kinetic_energy": "O 80%, P 20%", "motion": "bends PO₄ groups"}, {"frequency_cm-1": 576, "symmetry": "Ag", "relative_intensity": null, "raman_active": true, "kinetic_energy": "O 78%, P 22%", "motion": "bends PO₄ groups"}, {"frequency_cm-1": 586, "symmetry": "B2g", "relative_intensity": null, "raman_active": true, "kinetic_energy": "O 82%, P 17%", "motion": "bends PO₄ groups"}, {"frequency_cm-1": 934, "symmetry": "B3u (∥ a)", "relative_intensity": 2, "raman_active": false, "kinetic_energy": "O 99%", "motion": "stretches P–O symmetrically"}, {"frequency_cm-1": 937, "symmetry": "B2g", "relative_intensity": null, "raman_active": true, "kinetic_energy": "O 99%", "motion": "stretches P–O symmetrically"}, {"frequency_cm-1": 937, "symmetry": "B1u (∥ c)", "relative_intensity": 2, "raman_active": false, "kinetic_energy": "O 98%", "motion": "stretches P–O symmetrically"}, {"frequency_cm-1": 938, "symmetry": "Ag", "relative_intensity": null, "raman_active": true, "kinetic_energy": "O 99%", "motion": "stretches P–O symmetrically"}, {"frequency_cm-1": 996, "symmetry": "Ag", "relative_intensity": null, "raman_active": true, "kinetic_energy": "O 56%, P 44%", "motion": "stretches P–O antisymmetrically"}, {"frequency_cm-1": 1005, "symmetry": "B1u (∥ c)", "relative_intensity": 89, "raman_active": false, "kinetic_energy": "O 57%, P 43%", "motion": "stretches P–O antisymmetrically"}, {"frequency_cm-1": 1013, "symmetry": "B2u (∥ b)", "relative_intensity": 100, "raman_active": false, "kinetic_energy": "O 56%, P 44%", "motion": "stretches P–O antisymmetrically"}, {"frequency_cm-1": 1014, "symmetry": "Au", "relative_intensity": null, "raman_active": false, "kinetic_energy": "O 56%, P 44%", "motion": "stretches P–O antisymmetrically"}, {"frequency_cm-1": 1014, "symmetry": "B3g", "relative_intensity": null, "raman_active": true, "kinetic_energy": "O 56%, P 44%", "motion": "stretches P–O antisymmetrically"}, {"frequency_cm-1": 1015, "symmetry": "B1g", "relative_intensity": null, "raman_active": true, "kinetic_energy": "O 56%, P 44%", "motion": "stretches P–O antisymmetrically"}, {"frequency_cm-1": 1019, "symmetry": "B2g", "relative_intensity": null, "raman_active": true, "kinetic_energy": "O 57%, P 43%", "motion": "stretches P–O antisymmetrically"}, {"frequency_cm-1": 1027, "symmetry": "B3u (∥ a)", "relative_intensity": 78, "raman_active": false, "kinetic_energy": "O 58%, P 42%", "motion": "stretches P–O antisymmetrically"}, {"frequency_cm-1": 1048, "symmetry": "Ag", "relative_intensity": null, "raman_active": true, "kinetic_energy": "O 55%, P 45%", "motion": "stretches P–O antisymmetrically"}, {"frequency_cm-1": 1050, "symmetry": "B1u (∥ c)", "relative_intensity": 5, "raman_active": false, "kinetic_energy": "O 57%, P 43%", "motion": "stretches P–O antisymmetrically"}, {"frequency_cm-1": 1073, "symmetry": "B2g", "relative_intensity": null, "raman_active": true, "kinetic_energy": "O 55%, P 45%", "motion": "stretches P–O antisymmetrically"}, {"frequency_cm-1": 1086, "symmetry": "B3u (∥ a)", "relative_intensity": 0, "raman_active": false, "kinetic_energy": "O 57%, P 43%", "motion": "stretches P–O antisymmetrically"}]}}, "structure": {"cell": {"a": 7.347, "b": 5.549, "c": 9.631}, "sites": [["K", "4c", 0.1571, 0.25, 0.085], ["Sr", "4c", 0.4964, 0.25, 0.8035], ["P", "4c", 0.2279, 0.25, 0.4173], ["O", "4c", 0.0184, 0.25, 0.4237], ["O", "4c", 0.3059, 0.25, 0.5671], ["O", "8d", 0.207, 0.5215, 0.8402]], "relaxed_in": "r²SCAN", "starting_structure": "a measured one from the Crystallography Open Database"}, "ground_state": {"method": "r²SCAN", "program": "dft", "energy_above_hull_meV_per_atom": 0, "magnetic_order": "none"}, "notes_on_the_results": {"notes": ["The second strongest line, at 1005 cm⁻¹, is 89% as strong as the strongest, so a small error could make them change places. No line or strength counts as a value, since the structure is unstable.", "The Born charges, as means over directions and each element's atoms, are 1.19 for K, 2.55 for Sr, 3.21 for P and −1.74 for O. A line's dipole needn't follow from the mean Born charges, since their principal values run from −2.61 to −1.25 for O.", "An imaginary frequency means that in r²SCAN the crystal would distort along that vibration. Moving the atoms along the vibration at 45i cm⁻¹ would lower the space group to P2_12_12_1."]}, "run_times": {"this_property": ["r²SCAN DFPT Γ-point phonons, permittivity and Born charges with their ground state (28 atoms, 24 k-points, further k-points of its own for the field's response): 58 s on 16 vCPUs (AMD EPYC)."]}}